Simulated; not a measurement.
{"formula": "Na2Hg3S4", "space_group": "Pbca", "property": "electric field gradients and quadrupole couplings", "method": {"name": "r²SCAN", "program": "dft", "known_error": "These runs use's own PAW data, which differ from the ground state's."}, "notes": ["The gradients are for atoms at rest. Vzz is the tensor's principal value of largest size. A coupling is the size of eQVzz/h, for the isotope's tabulated quadrupole moment Q (Stone, IAEA, INDC(NDS)-0833, 2021). A site's number counts its element's sites in the structure's order.", "Spin–orbit coupling is left out, which can move the gradients at and beside Hg. In our tests it moved some heavy elements' by next to nothing, and Bi's in Bi₂Se₃ by over half.", "The remaining notes are on the crystal's structure and ground state.", "The gap in r²SCAN is typically 20 to 30% too narrow, by our tests."], "values": {"sites": {"Na": {"Vzz_1e21_V_per_m2": 0.67, "asymmetry": 0.13, "isotope": "23Na", "quadrupole_coupling_size_MHz": 1.68, "highest_NQR_line_MHz": 0.844}, "Hg1": {"Vzz_1e21_V_per_m2": -69.2, "asymmetry": 0.15, "Vzz_axis": "towards a neighbouring S", "isotope": "201Hg", "quadrupole_coupling_size_MHz": 648, "highest_NQR_line_MHz": 325}, "Hg2": {"Vzz_1e21_V_per_m2": 54.9, "asymmetry": 0.43, "Vzz_axis": "at 89° to its shortest bond (to S)", "isotope": "201Hg", "quadrupole_coupling_size_MHz": 514, "highest_NQR_line_MHz": 264}, "S1": {"Vzz_1e21_V_per_m2": -12.9, "asymmetry": 0.44, "isotope": "33S", "quadrupole_coupling_size_MHz": 21.7, "highest_NQR_line_MHz": 11.2}, "S2": {"Vzz_1e21_V_per_m2": -13.2, "asymmetry": 0.75, "isotope": "33S", "quadrupole_coupling_size_MHz": 22.2, "highest_NQR_line_MHz": 12.1}}}, "structure": {"cell": {"a": 7.444, "b": 14.014, "c": 8.293}, "sites": [["Na", "8c", 0.0664, 0.108, 0.3813], ["Hg", "4a", 0, 0, 0], ["Hg", "8c", 0.2325, 0.6917, 0.7273], ["S", "8c", 0.0104, 0.7317, 0.3984], ["S", "8c", 0.2372, 0.0154, 0.6554]], "relaxed_in": "r²SCAN", "starting_structure": "a calculated one from the Materials Project"}, "ground_state": {"method": "r²SCAN", "program": "dft", "energy_above_hull_meV_per_atom": 0, "magnetic_order": "none"}, "notes_on_the_results": {"notes": ["We haven't compared a gradient at Hg1 and Hg2 with measurement, so the known error doesn't cover it."]}, "run_times": {"this_property": ["r²SCAN single point with electric field gradients (36 atoms, 48 k-points): 2.2 min on 4 vCPUs (Intel Xeon)."]}}